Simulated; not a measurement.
{"material": "amorphous Ti₀.₉Zr₀.₁O₂ on Si", "family": "amorphous insulators on silicon, germanium and other cubic channels", "design": {"channel": "Si", "host": "Ti", "guest": "Zr", "share": 0.1, "nitrogen": 0}, "what": "one periodic stack of amorphous Ti₀.₉Zr₀.₁O₂ and Si(001), with two interfaces", "formula": "Ti35Zr4O94Si88", "method": "A stack is periodic, with two abrupt interfaces on Si(001), and has no native oxide, interlayer, hydrogen or fixed charge. The insulator has just enough extra anions to take the electrons of the faces' cut bonds. The insulator was melted and quenched between the faces by the learned potential PET-MAD, with every mass set to 25 u, under restraints that keep the channel whole, its back bonds free of anions, the anions apart and the film unpolarised. Then r²SCAN relaxed it for up to about eight steps at one k-point, with the channel's inner planes held, and lined up the two sides by the potentials at their atoms. The insulator's edges are medians over 6 cells of the glass alone, which PET-MAD quenched and r²SCAN relaxed. They are from PBE0 with 1/ε∞ of exact exchange, in one snapshot of PET-MAD's zero-point and 300 K vibrations. The channel's edges are HSE06's at r²SCAN's lattice, with the valence edge raised as spin–orbit coupling raises r²SCAN's. The code is our DFT code, but for the channel's lattice and spin–orbit shift and the glass's ε∞, which are VASP's.", "check_against_measurements": {"summary": "This method failed its check, against internal photoemission from one group on 12 channels and photoemission from seven groups on silicon. Between channels, a change in the insulator's conduction edge over the channel's valence edge was 0.68 eV off (root mean square), where 0.5 was allowed and predicting no change gives 0.70. A change of insulator was 0.69 eV off for electrons, against 0.64, and 0.87 for holes, against 0.92. Without silica, both were about twice as far off as predicting no change. Against internal photoemission, the conduction edges of insulators other than silica lay 0.5 eV too low on silicon, on average, and 0.5 eV too high on germanium. Barriers for holes were 0.7 eV too high on average, and Al₂O₃'s and HfO₂'s on silicon 0.9 to 2.3 eV too high. Nine of the alloy channels weren't compared, SiGe among them. The channel's gap, which the barrier for electrons subtracts, is unchecked, as are the density, the permittivity and the bonds.", "properties": {}}, "caveats": ["The potential feels no long-range field, and it sets where the ions near the interface end up, and so the interface's dipole. Melting eight pairs again in r²SCAN moved their mean barriers by up to 0.7 eV, and the standard errors leave that out.", "A stack has a gap if r²SCAN gives it over 0.3 eV at its one k-point. The others are averaged in, and the mean is unsound if they are the majority.", "By our own rule, a cell is partly crystallised if its cations' strongest Bragg peak is over half a perfect crystal's. Glassy ones have 0.15 to 0.4 of it, and some lie between.", "The hybrid's gaps of these glasses can miss those of real films by about 2 eV either way. Silica's is 9.9 eV against a measured 8.9 (Afanas'ev and Stesmans, 2000)."], "against_photoemission": "This very pair wasn't compared. In the check's TiO₂ on Si, the barrier for holes is 1.13 eV above one group's measured value. This design may miss by another amount.", "this_stack": {"electron_barrier_ev": 0.285, "hole_barrier_ev": 3.433, "r2scan_gap_at_one_k_point_ev": 0.334}, "mean_of_all_stacks": {"electron_barrier_ev": null, "hole_barrier_ev": null, "percent_with_a_gap": 40.0}, "partly_crystallised": false, "strongest_bragg_peak_of_the_cations": 0.276, "mean_atom_of_the_channel_faces": {"bonds_to_insulator_anions": 2.0, "bonds_to_insulator_cations": 0.062, "bonds_along_the_face": 0.0, "share_with_under_four_bonds": 0.0}, "largest_force_left_ev_angstrom": 0.06, "quench_ps": 14.1, "structure_from_learned_potential": {"lattice_angstrom": [[10.88, 0.0, 0.0], [0.0, 10.88, 0.0], [0.0, 0.0, 31.653]], "sites_fractional": [["Si", 0.9722, 0.9817, 0.4292], ["Si", 0.2664, 0.2583, 0.4385], ["Si", 0.9796, 0.4722, 0.4301], ["Si", 0.2696, 0.7686, 0.4302], ["Si", 0.4755, 0.9719, 0.4265], ["Si", 0.7724, 0.2683, 0.4294], ["Si", 0.4684, 0.4766, 0.4389], ["Si", 0.7611, 0.7724, 0.4259], ["Si", 0.1281, 0.366, 0.3901], ["Si", 0.3705, 0.1259, 0.3891], ["Si", 0.1216, 0.8736, 0.3885], ["Si", 0.3726, 0.618, 0.3898], ["Si", 0.6178, 0.3764, 0.392], ["Si", 0.8742, 0.1262, 0.3853], ["Si", 0.6176, 0.8703, 0.3831], ["Si", 0.8748, 0.6222, 0.3883], ["Si", 0.0027, 0.2494, 0.344], ["Si", 0.2464, 0.0008, 0.3451], ["Si", 0.9999, 0.7475, 0.3446], ["Si", 0.2466, 0.497, 0.3456], ["Si", 0.4996, 0.2493, 0.3459], ["Si", 0.7471, 0.0002, 0.3432], ["Si", 0.4943, 0.7407, 0.3434], ["Si", 0.7446, 0.4988, 0.3459], ["Si", 0.125, 0.125, 0.3008], ["Si", 0.375, 0.375, 0.3008], ["Si", 0.125, 0.625, 0.3008], ["Si", 0.375, 0.875, 0.3008], ["Si", 0.625, 0.125, 0.3008], ["Si", 0.875, 0.375, 0.3008], ["Si", 0.625, 0.625, 0.3008], ["Si", 0.875, 0.875, 0.3008], ["Si", 0.0, 0.0, 0.2578], ["Si", 0.25, 0.25, 0.2578], ["Si", 0.0, 0.5, 0.2578], ["Si", 0.25, 0.75, 0.2578], ["Si", 0.5, 0.0, 0.2578], ["Si", 0.75, 0.25, 0.2578], ["Si", 0.5, 0.5, 0.2578], ["Si", 0.75, 0.75, 0.2578], ["Si", 0.125, 0.375, 0.2148], ["Si", 0.375, 0.125, 0.2148], ["Si", 0.125, 0.875, 0.2148], ["Si", 0.375, 0.625, 0.2148], ["Si", 0.625, 0.375, 0.2148], ["Si", 0.875, 0.125, 0.2148], ["Si", 0.625, 0.875, 0.2148], ["Si", 0.875, 0.625, 0.2148], ["Si", 0.0, 0.25, 0.1719], ["Si", 0.25, 0.0, 0.1719], ["Si", 0.0, 0.75, 0.1719], ["Si", 0.25, 0.5, 0.1719], ["Si", 0.5, 0.25, 0.1719], ["Si", 0.75, 0.0, 0.1719], ["Si", 0.5, 0.75, 0.1719], ["Si", 0.75, 0.5, 0.1719], ["Si", 0.125, 0.125, 0.1289], ["Si", 0.375, 0.375, 0.1289], ["Si", 0.125, 0.625, 0.1289], ["Si", 0.375, 0.875, 0.1289], ["Si", 0.625, 0.125, 0.1289], ["Si", 0.875, 0.375, 0.1289], ["Si", 0.625, 0.625, 0.1289], ["Si", 0.875, 0.875, 0.1289], ["Si", 0.0052, 0.9954, 0.0847], ["Si", 0.2507, 0.2535, 0.0841], ["Si", 0.005, 0.4949, 0.0846], ["Si", 0.2513, 0.7542, 0.085], ["Si", 0.4981, 0.9984, 0.0856], ["Si", 0.7493, 0.253, 0.0854], ["Si", 0.5016, 0.4945, 0.0852], ["Si", 0.751, 0.7513, 0.0866], ["Si", 0.131, 0.376, 0.037], ["Si", 0.3786, 0.1276, 0.0422], ["Si", 0.1377, 0.8811, 0.0375], ["Si", 0.38, 0.6268, 0.0448], ["Si", 0.6253, 0.3731, 0.0389], ["Si", 0.8787, 0.1263, 0.0453], ["Si", 0.6271, 0.8757, 0.0434], ["Si", 0.8763, 0.6241, 0.0451], ["Si", 0.0163, 0.2235, 0.9986], ["Si", 0.2439, 0.0363, 0.9927], ["Si", 0.0179, 0.7308, 0.0034], ["Si", 0.2406, 0.5341, 0.9975], ["Si", 0.5224, 0.2212, 0.9961], ["Si", 0.7359, 0.0215, 0.0036], ["Si", 0.5316, 0.7226, 0.0023], ["Si", 0.7406, 0.5181, 0.9994], ["O", 0.9641, 0.9774, 0.8835], ["O", 0.6334, 0.1219, 0.9879], ["Ti", 0.0163, 0.4658, 0.7691], ["O", 0.7759, 0.3856, 0.698], ["Ti", 0.2504, 0.9831, 0.5872], ["Ti", 0.3717, 0.6786, 0.921], ["O", 0.7821, 0.1377, 0.877], ["O", 0.8004, 0.9583, 0.9636], ["O", 0.8598, 0.7873, 0.7953], ["O", 0.3064, 0.4725, 0.6587], ["Ti", 0.93, 0.0015, 0.6011], ["Ti", 0.0007, 0.6866, 0.7118], ["O", 0.4785, 0.7821, 0.5342], ["Ti", 0.3936, 0.1422, 0.9085], ["Zr", 0.0752, 0.653, 0.9125], ["O", 0.3901, 0.8094, 0.8714], ["Ti", 0.6455, 0.0373, 0.7657], ["O", 0.9645, 0.7642, 0.9558], ["O", 0.1491, 0.0352, 0.7397], ["Ti", 0.27, 0.7849, 0.8287], ["O", 0.9288, 0.5394, 0.8197], ["O", 0.0364, 0.5194, 0.4747], ["Ti", 0.239, 0.5612, 0.6995], ["O", 0.5181, 0.029, 0.8881], ["O", 0.3134, 0.5368, 0.9524], ["O", 0.6795, 0.8278, 0.8927], ["O", 0.0289, 0.4762, 0.9134], ["O", 0.7318, 0.2041, 0.4735], ["O", 0.9606, 0.7583, 0.498], ["Ti", 0.6629, 0.0781, 0.5027], ["Ti", 0.1227, 0.0809, 0.519], ["O", 0.7331, 0.1236, 0.7201], ["O", 0.3558, 0.4968, 0.7331], ["O", 0.578, 0.751, 0.8149], ["O", 0.3161, 0.2095, 0.7938], ["O", 0.2252, 0.7502, 0.9269], ["O", 0.0204, 0.6885, 0.6508], ["Zr", 0.7096, 0.7201, 0.7672], ["Ti", 0.5546, 0.8675, 0.8599], ["O", 0.4632, 0.5876, 0.8789], ["O", 0.6507, 0.886, 0.7397], ["O", 0.4923, 0.0918, 0.7606], ["Ti", 0.4084, 0.0918, 0.6727], ["O", 0.3514, 0.9625, 0.714], ["Ti", 0.4787, 0.276, 0.7961], ["O", 0.2646, 0.0403, 0.6474], ["O", 0.6045, 0.8015, 0.6145], ["O", 0.5634, 0.335, 0.7414], ["O", 0.1142, 0.6192, 0.9873], ["O", 0.8553, 0.8871, 0.4368], ["O", 0.0882, 0.9248, 0.6212], ["O", 0.6389, 0.6248, 0.988], ["O", 0.0833, 0.6367, 0.5604], ["O", 0.9193, 0.0542, 0.6585], ["O", 0.0194, 0.0324, 0.4738], ["Zr", 0.1785, 0.9153, 0.6891], ["Ti", 0.9336, 0.1063, 0.8497], ["Ti", 0.0856, 0.6546, 0.5035], ["O", 0.5018, 0.2369, 0.8555], ["O", 0.0094, 0.2539, 0.8646], ["O", 0.8851, 0.0425, 0.7941], ["Ti", 0.5739, 0.8138, 0.6769], ["O", 0.903, 0.8262, 0.5839], ["Ti", 0.8096, 0.7969, 0.5169], ["O", 0.1214, 0.3759, 0.7964], ["O", 0.0057, 0.8602, 0.7229], ["O", 0.7695, 0.8426, 0.6653], ["O", 0.8066, 0.4652, 0.9574], ["O", 0.0793, 0.5019, 0.7128], ["O", 0.1498, 0.6731, 0.8531], ["Ti", 0.7635, 0.0129, 0.6698], ["O", 0.3733, 0.8717, 0.4421], ["O", 0.8474, 0.6271, 0.7247], ["Ti", 0.725, 0.2892, 0.7397], ["O", 0.8595, 0.3608, 0.775], ["O", 0.7646, 0.9549, 0.5208], ["O", 0.4599, 0.2441, 0.9498], ["O", 0.3675, 0.3677, 0.4503], ["O", 0.2181, 0.7107, 0.4739], ["Ti", 0.7641, 0.7455, 0.6113], ["O", 0.7102, 0.7334, 0.4732], ["Ti", 0.792, 0.4474, 0.8214], ["O", 0.5867, 0.1243, 0.5496], ["Ti", 0.633, 0.1306, 0.8542], ["O", 0.1699, 0.9298, 0.5365], ["O", 0.7225, 0.6914, 0.5531], ["O", 0.0583, 0.6418, 0.7696], ["Zr", 0.851, 0.8652, 0.9129], ["O", 0.8733, 0.3728, 0.4426], ["O", 0.2006, 0.7324, 0.7013], ["Ti", 0.5558, 0.6454, 0.5286], ["O", 0.2306, 0.1288, 0.565], ["O", 0.5626, 0.4616, 0.6666], ["O", 0.2644, 0.2058, 0.8796], ["O", 0.4659, 0.7625, 0.9584], ["O", 0.4873, 0.1665, 0.6261], ["O", 0.5682, 0.9908, 0.6677], ["Ti", 0.7033, 0.5332, 0.6823], ["O", 0.7437, 0.0321, 0.6109], ["Ti", 0.1616, 0.2378, 0.834], ["Ti", 0.0808, 0.7506, 0.6026], ["O", 0.1231, 0.1237, 0.9871], ["O", 0.784, 0.3908, 0.8737], ["O", 0.2103, 0.1882, 0.4788], ["O", 0.6374, 0.9813, 0.8221], ["O", 0.0983, 0.0949, 0.816], ["O", 0.3155, 0.0371, 0.9474], ["O", 0.6689, 0.5477, 0.8008], ["O", 0.3232, 0.9362, 0.8035], ["O", 0.9862, 0.094, 0.5609], ["Ti", 0.0222, 0.9652, 0.7738], ["O", 0.2552, 0.7721, 0.601], ["O", 0.6653, 0.2094, 0.7988], ["O", 0.4834, 0.6016, 0.5785], ["O", 0.9458, 0.257, 0.9552], ["O", 0.77, 0.5968, 0.6345], ["O", 0.423, 0.9461, 0.5899], ["Ti", 0.4275, 0.7546, 0.5957], ["O", 0.5466, 0.0201, 0.4681], ["O", 0.9296, 0.7199, 0.878], ["O", 0.3508, 0.6711, 0.8011], ["O", 0.0972, 0.8522, 0.8083], ["O", 0.6202, 0.6681, 0.7106], ["O", 0.5152, 0.5427, 0.4819], ["Ti", 0.3166, 0.0517, 0.7657], ["Ti", 0.4883, 0.5893, 0.8239], ["Ti", 0.9924, 0.7125, 0.8205], ["O", 0.4319, 0.7597, 0.6591], ["Ti", 0.5628, 0.0466, 0.5996], ["O", 0.3733, 0.2317, 0.6988], ["Ti", 0.9003, 0.3779, 0.9181], ["Ti", 0.4278, 0.3969, 0.6931], ["O", 0.451, 0.4304, 0.8092]]}, "structure_after_r2scan": {"lattice_angstrom": [[10.88, 0.0, 0.0], [0.0, 10.88, 0.0], [0.0, 0.0, 31.653]], "sites_fractional": [["Si", 0.9696, 0.9814, 0.4296], ["Si", 0.2672, 0.2635, 0.436], ["Si", 0.9787, 0.4748, 0.4289], ["Si", 0.2695, 0.7702, 0.4297], ["Si", 0.4752, 0.974, 0.4259], ["Si", 0.7712, 0.2719, 0.4284], ["Si", 0.468, 0.4808, 0.4367], ["Si", 0.7585, 0.7723, 0.4227], ["Si", 0.1269, 0.3688, 0.3895], ["Si", 0.3709, 0.1279, 0.3889], ["Si", 0.1196, 0.8746, 0.3892], ["Si", 0.371, 0.6204, 0.389], ["Si", 0.617, 0.3787, 0.3915], ["Si", 0.8725, 0.1263, 0.3859], ["Si", 0.6158, 0.8739, 0.382], ["Si", 0.875, 0.6234, 0.3872], ["Si", 0.0021, 0.2488, 0.3439], ["Si", 0.2464, 0.001, 0.3452], ["Si", 0.0007, 0.7488, 0.3441], ["Si", 0.2466, 0.4977, 0.3448], ["Si", 0.5, 0.2499, 0.3454], ["Si", 0.7482, 0.0012, 0.3427], ["Si", 0.494, 0.7413, 0.3428], ["Si", 0.7448, 0.4987, 0.3452], ["Si", 0.125, 0.125, 0.3008], ["Si", 0.375, 0.375, 0.3008], ["Si", 0.125, 0.625, 0.3008], ["Si", 0.375, 0.875, 0.3008], ["Si", 0.625, 0.125, 0.3008], ["Si", 0.875, 0.375, 0.3008], ["Si", 0.625, 0.625, 0.3008], ["Si", 0.875, 0.875, 0.3008], ["Si", 0.0, 0.0, 0.2578], ["Si", 0.25, 0.25, 0.2578], ["Si", 0.0, 0.5, 0.2578], ["Si", 0.25, 0.75, 0.2578], ["Si", 0.5, 0.0, 0.2578], ["Si", 0.75, 0.25, 0.2578], ["Si", 0.5, 0.5, 0.2578], ["Si", 0.75, 0.75, 0.2578], ["Si", 0.125, 0.375, 0.2148], ["Si", 0.375, 0.125, 0.2148], ["Si", 0.125, 0.875, 0.2148], ["Si", 0.375, 0.625, 0.2148], ["Si", 0.625, 0.375, 0.2148], ["Si", 0.875, 0.125, 0.2148], ["Si", 0.625, 0.875, 0.2148], ["Si", 0.875, 0.625, 0.2148], ["Si", 0.0, 0.25, 0.1719], ["Si", 0.25, 0.0, 0.1719], ["Si", 0.0, 0.75, 0.1719], ["Si", 0.25, 0.5, 0.1719], ["Si", 0.5, 0.25, 0.1719], ["Si", 0.75, 0.0, 0.1719], ["Si", 0.5, 0.75, 0.1719], ["Si", 0.75, 0.5, 0.1719], ["Si", 0.125, 0.125, 0.1289], ["Si", 0.375, 0.375, 0.1289], ["Si", 0.125, 0.625, 0.1289], ["Si", 0.375, 0.875, 0.1289], ["Si", 0.625, 0.125, 0.1289], ["Si", 0.875, 0.375, 0.1289], ["Si", 0.625, 0.625, 0.1289], ["Si", 0.875, 0.875, 0.1289], ["Si", 0.0035, 0.9973, 0.0849], ["Si", 0.2501, 0.2541, 0.0844], ["Si", 0.0053, 0.4957, 0.0846], ["Si", 0.2514, 0.7538, 0.0853], ["Si", 0.4987, 0.9977, 0.086], ["Si", 0.7494, 0.2528, 0.0853], ["Si", 0.5015, 0.4948, 0.0852], ["Si", 0.7509, 0.7512, 0.0867], ["Si", 0.1314, 0.3776, 0.0367], ["Si", 0.3775, 0.1268, 0.0433], ["Si", 0.1351, 0.8813, 0.0385], ["Si", 0.3801, 0.6276, 0.0446], ["Si", 0.6253, 0.3732, 0.0388], ["Si", 0.8786, 0.128, 0.0445], ["Si", 0.6275, 0.8759, 0.0433], ["Si", 0.8764, 0.6246, 0.0451], ["Si", 0.0174, 0.2262, 0.9986], ["Si", 0.2398, 0.0355, 0.9956], ["Si", 0.0178, 0.7321, 0.0038], ["Si", 0.2411, 0.5361, 0.9974], ["Si", 0.5213, 0.2198, 0.9979], ["Si", 0.7349, 0.0227, 0.0037], ["Si", 0.5322, 0.723, 0.0028], ["Si", 0.7406, 0.5195, 0.0002], ["O", 0.9614, 0.9861, 0.8829], ["O", 0.631, 0.121, 0.9871], ["Ti", 0.025, 0.4746, 0.7685], ["O", 0.7828, 0.4028, 0.6959], ["Ti", 0.2568, 0.9986, 0.5849], ["Ti", 0.3764, 0.678, 0.9212], ["O", 0.7841, 0.1535, 0.8738], ["O", 0.7991, 0.9618, 0.9628], ["O", 0.8676, 0.7971, 0.7948], ["O", 0.3085, 0.4859, 0.6556], ["Ti", 0.9411, 0.0094, 0.6015], ["Ti", 0.0052, 0.6968, 0.7115], ["O", 0.4834, 0.7924, 0.5292], ["Ti", 0.3872, 0.1352, 0.9131], ["Zr", 0.0796, 0.6597, 0.9133], ["O", 0.3961, 0.8189, 0.871], ["Ti", 0.6481, 0.0555, 0.7636], ["O", 0.9668, 0.7683, 0.9557], ["O", 0.1537, 0.0453, 0.7399], ["Ti", 0.2745, 0.7949, 0.8291], ["O", 0.9393, 0.5486, 0.8192], ["O", 0.0357, 0.5221, 0.4739], ["Ti", 0.243, 0.5766, 0.697], ["O", 0.517, 0.0459, 0.8866], ["O", 0.3126, 0.5392, 0.9515], ["O", 0.6815, 0.8406, 0.8901], ["O", 0.0329, 0.4836, 0.9133], ["O", 0.7289, 0.2108, 0.4732], ["O", 0.97, 0.7639, 0.4981], ["Ti", 0.6629, 0.0836, 0.5019], ["Ti", 0.1253, 0.0906, 0.5169], ["O", 0.7399, 0.1394, 0.7178], ["O", 0.3636, 0.5146, 0.7292], ["O", 0.5803, 0.765, 0.8128], ["O", 0.3213, 0.2194, 0.7925], ["O", 0.2323, 0.7549, 0.9255], ["O", 0.0316, 0.6955, 0.651], ["Zr", 0.7159, 0.7351, 0.7664], ["Ti", 0.5551, 0.8801, 0.8579], ["O", 0.4656, 0.593, 0.8767], ["O", 0.6686, 0.9023, 0.7395], ["O", 0.4946, 0.1072, 0.7557], ["Ti", 0.4165, 0.1049, 0.6727], ["O", 0.3537, 0.9744, 0.7133], ["Ti", 0.4823, 0.2914, 0.7925], ["O", 0.2749, 0.0518, 0.6464], ["O", 0.6135, 0.8326, 0.6086], ["O", 0.5714, 0.3506, 0.7387], ["O", 0.1161, 0.6233, 0.9863], ["O", 0.852, 0.8842, 0.4406], ["O", 0.1021, 0.9328, 0.6194], ["O", 0.6383, 0.6246, 0.9877], ["O", 0.0856, 0.6403, 0.5609], ["O", 0.9349, 0.0525, 0.6609], ["O", 0.0178, 0.0345, 0.4741], ["Zr", 0.1838, 0.9292, 0.6878], ["Ti", 0.9362, 0.1159, 0.8493], ["Ti", 0.0897, 0.6536, 0.5034], ["O", 0.5128, 0.2611, 0.8498], ["O", 0.0163, 0.2618, 0.8642], ["O", 0.8911, 0.0531, 0.7939], ["Ti", 0.5848, 0.8253, 0.6735], ["O", 0.9146, 0.8378, 0.5854], ["Ti", 0.8138, 0.8089, 0.5083], ["O", 0.1272, 0.3822, 0.7958], ["O", 0.0125, 0.8691, 0.7228], ["O", 0.772, 0.8506, 0.6632], ["O", 0.8076, 0.4715, 0.9573], ["O", 0.0871, 0.5132, 0.7121], ["O", 0.1539, 0.6814, 0.8526], ["Ti", 0.7766, 0.0212, 0.6705], ["O", 0.3727, 0.8741, 0.4414], ["O", 0.8516, 0.6403, 0.723], ["Ti", 0.7317, 0.3049, 0.7374], ["O", 0.865, 0.3748, 0.7738], ["O", 0.7701, 0.9642, 0.5197], ["O", 0.4544, 0.2423, 0.9515], ["O", 0.3675, 0.3722, 0.449], ["O", 0.2216, 0.7102, 0.474], ["Ti", 0.7686, 0.7607, 0.6058], ["O", 0.7064, 0.7304, 0.47], ["Ti", 0.7992, 0.4611, 0.8208], ["O", 0.5943, 0.127, 0.5506], ["Ti", 0.6322, 0.1463, 0.8525], ["O", 0.1796, 0.9418, 0.5347], ["O", 0.7318, 0.7099, 0.5485], ["O", 0.0646, 0.6519, 0.7685], ["Zr", 0.8524, 0.8706, 0.9129], ["O", 0.873, 0.3753, 0.4418], ["O", 0.2122, 0.7476, 0.6993], ["Ti", 0.5647, 0.6575, 0.5233], ["O", 0.2336, 0.143, 0.5636], ["O", 0.5682, 0.4778, 0.6637], ["O", 0.2709, 0.2052, 0.8796], ["O", 0.4699, 0.7635, 0.9579], ["O", 0.4973, 0.1689, 0.6258], ["O", 0.5733, 0.9985, 0.6687], ["Ti", 0.7086, 0.5493, 0.6801], ["O", 0.7573, 0.0466, 0.6127], ["Ti", 0.1668, 0.2435, 0.835], ["Ti", 0.0915, 0.7555, 0.602], ["O", 0.1229, 0.1255, 0.9858], ["O", 0.7919, 0.4033, 0.8727], ["O", 0.2107, 0.194, 0.477], ["O", 0.6311, 0.9985, 0.82], ["O", 0.1047, 0.1021, 0.8162], ["O", 0.312, 0.0281, 0.9496], ["O", 0.6756, 0.5616, 0.8009], ["O", 0.3319, 0.9467, 0.8037], ["O", 0.9919, 0.1014, 0.5606], ["Ti", 0.0271, 0.9734, 0.7738], ["O", 0.2649, 0.7734, 0.5975], ["O", 0.6721, 0.2185, 0.795], ["O", 0.5017, 0.6157, 0.575], ["O", 0.9483, 0.2624, 0.9547], ["O", 0.7681, 0.6147, 0.6316], ["O", 0.4266, 0.9559, 0.5865], ["Ti", 0.4357, 0.7659, 0.5907], ["O", 0.5469, 0.0219, 0.4679], ["O", 0.9351, 0.7276, 0.8776], ["O", 0.3531, 0.6838, 0.8], ["O", 0.1034, 0.8615, 0.8082], ["O", 0.6264, 0.6824, 0.7096], ["O", 0.5148, 0.5492, 0.4797], ["Ti", 0.3198, 0.0613, 0.7656], ["Ti", 0.4919, 0.6013, 0.822], ["Ti", 0.9994, 0.7208, 0.8208], ["O", 0.4473, 0.7651, 0.6533], ["Ti", 0.5722, 0.0453, 0.5995], ["O", 0.3786, 0.2505, 0.6956], ["Ti", 0.903, 0.3867, 0.9189], ["Ti", 0.4311, 0.414, 0.6887], ["O", 0.4506, 0.4473, 0.8039]]}, "definitions": "The barrier for holes is the channel's valence edge less the insulator's, and that for electrons is the insulator's conduction edge less the channel's. By our own rule, the glass's valence edge passes over one filled level for every 20 anions, which in oxides usually puts it 0.2 to 0.7 eV under the highest, and with nitrogen can put it further. Its conduction edge passes over up to as many empty levels that are spread over fewer than ten atoms.", "notes_on_the_results": {"why_null": "Most of this design's stacks have no gap, so charge can cross their interfaces and pin the line-up. The mean barriers are left null, as are those of each stack with no gap."}, "run_times": ["r²SCAN and HSE06 on the channel's crystal in our DFT code (8 atoms): 26 s on 16 vCPUs (Intel Xeon).", "melt, quench and vibrations of the glass with PET-MAD, 6 runs (102 atoms): 1,871 to 3,181 s each on 4 vCPUs (AMD EPYC).", "r²SCAN relaxation of the glass in our DFT code, 6 runs (102 atoms): 281 to 571 s each on 16 vCPUs (AMD EPYC, Intel Xeon).", "levels of the glass in our DFT code, once with HSE06 and twice with dielectric-dependent PBE0, 6 runs (102 atoms): 290 to 470 s each on 16 vCPUs (AMD EPYC, Intel Xeon).", "melt and quench of the insulator on the channel with PET-MAD, 10 runs (221 atoms): 672 to 1,486 s each on 16 vCPUs (AMD EPYC, Intel Xeon).", "r²SCAN relaxation of the stack in our DFT code, 10 runs (221 atoms): 139 to 474 s each on 16 vCPUs (AMD EPYC, Intel Xeon)."]}